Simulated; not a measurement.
{"formula": "C5H7Cl2N5O", "space_group": "Pnma", "property": "relaxed structure and formation energy", "method": {"name": "r²SCAN+rVV10", "program": "dft", "known_error": "On molecular and organic crystals with hydrogen in our tests, none with a Hubbard U, it put 14 formation energies 0.1 eV per atom below their measured enthalpies, and made volumes 5% too small, on average. Its competing phases and elements may have used any of our builds. Put on one zero, their energies agreed within 0.13 meV per atom in nine of ten, but about one magnetic run in fifty ended in another state."}, "notes": ["The hull is built from a list of measured and predicted phases of these elements, in the same method. Most of those were relaxed by a learned potential and then loosely by DFT, which in a few left the potential's cell as it was.", "The formation energy leaves out zero-point energy, which matters with so much hydrogen, and in our tests those of compounds rich in N–H bonds lay 0.06 to 0.19 eV per atom below their measured enthalpies.", "The cohesive energy is relative to free atoms, and not to free molecules.", "An organic compound can lie far above the hull and still keep, since its bonds change only over high barriers.", "The groups are judged by their atoms' distances, and leave out bonds to metals.", "A label such as C1 counts that element's sites, in the structure's order.", "The formation energy is relative to graphite, H₂ molecules, O₂ molecules, N₂ molecules and Cl₂ molecules.", "Our list of phases has no other structure of this formula, so none was compared.", "In a crystal of molecules, the gap in r²SCAN+rVV10 was typically 35 to 45% narrower than by G₀W₀ in our tests."], "structure": {"cell": {"a": 13.596, "b": 6.391, "c": 9.8}, "sites": [["C", "4c", 0.0568, 0.25, 0.1903], ["C", "4c", 0.0942, 0.25, 0.408], ["C", "4c", 0.1798, 0.25, 0.3342], ["C", "4c", 0.1806, 0.25, 0.6127], ["C", "4c", 0.2736, 0.25, 0.3982], ["H", "4c", 0.0136, 0.25, 0.098], ["H", "4c", 0.0291, 0.25, 0.6042], ["H", "4c", 0.1183, 0.25, 0.7988], ["H", "4c", 0.205, 0.25, 0.1193], ["H", "4c", 0.2482, 0.25, 0.8], ["H", "4c", 0.3313, 0.25, 0.5929], ["H", "4c", 0.4445, 0.25, 0.1597], ["O", "4c", 0.3542, 0.25, 0.3439], ["N", "4c", 0.0185, 0.25, 0.3174], ["N", "4c", 0.0925, 0.25, 0.5467], ["N", "4c", 0.1537, 0.25, 0.1988], ["N", "4c", 0.1836, 0.25, 0.7464], ["N", "4c", 0.2646, 0.25, 0.5401], ["Cl", "4c", 0.3284, 0.25, -0.0002], ["Cl", "4c", 0.4657, 0.25, 0.677]], "relaxed_in": "r²SCAN+rVV10", "before_relaxation": {"source": "a measured one from the Crystallography Open Database", "space_group": "Pnma", "cell": {"a": 13.59, "b": 6.581, "c": 9.932}, "sites": [["C", "4c", 0.0548, 0.25, 0.1971], ["C", "4c", 0.0932, 0.25, 0.4108], ["C", "4c", 0.1782, 0.25, 0.3381], ["C", "4c", 0.1797, 0.25, 0.613], ["C", "4c", 0.2725, 0.25, 0.4012], ["H", "4c", 0.021, 0.25, 0.114], ["H", "4c", 0.044, 0.25, 0.589], ["H", "4c", 0.133, 0.25, 0.789], ["H", "4c", 0.192, 0.25, 0.135], ["H", "4c", 0.244, 0.25, 0.783], ["H", "4c", 0.315, 0.25, 0.584], ["H", "4c", 0.456, 0.25, 0.15], ["O", "4c", 0.3526, 0.25, 0.3471], ["N", "4c", 0.0172, 0.25, 0.3221], ["N", "4c", 0.0916, 0.25, 0.5479], ["N", "4c", 0.1522, 0.25, 0.2043], ["N", "4c", 0.1835, 0.25, 0.7455], ["N", "4c", 0.2639, 0.25, 0.5414], ["Cl", "4c", 0.3249, 0.25, 0.0032], ["Cl", "4c", 0.464, 0.25, 0.6805]]}}, "values": {"formation_energy_eV_per_atom": -0.39, "energy_above_hull_meV_per_atom": 97, "cohesive_energy_eV_per_atom": 4.61, "band_gap_eV": 3.58, "gap_is_direct": false, "least_direct_gap_eV": 3.63, "density_g_per_cm3": 1.75, "volume_Å3_per_atom": 10.64, "magnetic_order": "none", "covalent_groups_of_non_metals_per_formula_unit": {"C5H7N5O": 1}, "dimensions_of_bonding": 0, "is_polar": false, "nearest_neighbours_Å": {"H–N": 1.02, "C–H": 1.08, "C–O": 1.22, "C–N": 1.31, "C–C": 1.37, "H–Cl": 2.0}, "neighbours": {"C1": "1 H at 1.08 Å and 2 N at 1.32 and 1.35 Å (N–C–N 109°)", "C2": "2 N at 1.36 Å and 1 C at 1.37 Å", "C3": "2 C at 1.37 and 1.42 Å and 1 N at 1.37 Å", "C4": "3 N (1 at 1.31, 1 at 1.35 and 1 at 1.36 Å)", "C5": "1 O at 1.22 Å, 1 N at 1.40 Å and 1 C at 1.42 Å", "H1": "1 C at 1.08 Å", "H2": "1 N at 1.03 Å, facing 1 Cl at 2.31 Å (N–H···Cl 145°)", "H3, H4, H5 and H6": "1 N at 1.02 to 1.05 Å, facing 1 Cl at 2.00 to 2.24 Å (N–H···Cl 150 to 175°)", "H7": "1 N at 1.03 Å, facing 1 O at 2.18 Å (N–H···O 112°)", "O": "1 C at 1.22 Å", "N1, N2, N3 and N5": "1 H at 1.03 to 1.05 Å and 2 C at 1.32 to 1.40 Å (C–N–C 108 to 127°)", "N4": "2 H at 1.02 and 1.03 Å (119° apart) and 1 C at 1.31 Å", "Cl1 and Cl2": "1 H at 2.00 to 2.05 Å"}, "lowest_mixture_of_other_formulas": [{"formula": "NH4Cl", "space_group": "P-43m", "share_of_atoms": 0.525, "formation_energy_eV_per_atom": -0.706, "structure_is_from": "the Materials Project"}, {"formula": "C", "share_of_atoms": 0.221}, {"formula": "N2", "space_group": "P4_2/mnm", "share_of_atoms": 0.163, "formation_energy_eV_per_atom": -0.047, "structure_is_from": "the Materials Project"}, {"formula": "CO2", "space_group": "Pa-3", "share_of_atoms": 0.075, "formation_energy_eV_per_atom": -1.384, "structure_is_from": "the Materials Project"}, {"formula": "C2Cl6", "space_group": "Pnma", "share_of_atoms": 0.017, "formation_energy_eV_per_atom": -0.301, "structure_is_from": "the Materials Project"}], "energy_above_that_mixture_meV_per_atom": 97}, "measured": ["Measured at an unlisted temperature: a = 13.590 Å, b = 6.581 Å and c = 9.932 Å (Acta Crystallographica C, 1999; COD 2008271). The relaxed volume is 4.1% smaller. In the measured cell, the relaxed fractional coordinates put every atom but H within 0.08 Å of its measured place, and every H within 0.26 Å. A measured place of H is often rough, above all where it was found with X-rays, which hardly see H and put it too near the atom that it is bonded to.", "Measured: volume 10.86 Å³/atom (100 K, diffraction)."], "notes_on_the_results": {"notes": ["DFT reaches this structure both by itself and after a learned potential has taken the relaxation's first steps. No distortion of lower symmetry was looked for, except any that an order of spins or orbitals brings, so the crystal may be unstable against one.", "The strongest bonds, judged by their lengths, form separate C₅H₇ON₅ groups and single Cl atoms, and the shortest contact between those is H–Cl at 2.00 Å. Between atoms other than H it is O–N at 2.74 Å.", "No moments survive from a start with parallel spins.", "The band gap is indirect, from a point near k = (0, 0, 0.33) to a point near k = (0, 0.33, 0). The least direct gap lies at Γ. Here k is in the reciprocal axes of the conventional cell."]}, "run_times": {"relaxation_and_ground_state": ["The learned potential PET-MAD, first guess at the structure, which DFT may not use (80 atoms): 31 s on 4 vCPUs (Intel Xeon).", "r²SCAN+rVV10 single point, 2 runs (80 atoms, 12 k-points, spin-polarised): 19 to 26 s each on 16 vCPUs (Intel Xeon).", "r²SCAN+rVV10 relaxation, 4 runs (80 atoms): from 19 s (48 k-points, 2 steps) to 42 s (12 k-points, 6 steps) on 16 vCPUs (Intel Xeon), summing to 2.1 min.", "r²SCAN+rVV10 single point with band energies, 2 runs (80 atoms, 12 k-points): 13 s (bands at 22 k-points) and 18 s (bands at 41 k-points) on 16 vCPUs (AMD EPYC).", "Together these used 56 vCPU-minutes."]}}